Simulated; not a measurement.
{"formula": "TiNi6Sn", "space_group": "P4/mmm", "property": "electric field gradients and quadrupole couplings", "method": {"name": "r²SCAN", "program": "our DFT code", "known_error": "In our tests on 74 crystals, 83 quadrupole couplings of various elements lay typically 10% from the measured ones, and within 25% four times in five, though small ones can be far off."}, "notes": ["The gradients are for atoms at rest. Vzz is the tensor's principal value of largest size. A coupling is the size of eQVzz/h, for the isotope's tabulated quadrupole moment Q (Stone, IAEA, INDC(NDS)-0833, 2021). A site's number counts its element's sites in the structure's order.", "Spin–orbit coupling is left out, which can move the gradients at and beside Sn. In our tests it moved some heavy elements' by next to nothing, and Bi's in Bi₂Se₃ by over half."], "caution": "Some of these results are doubtful; see the notes after them.", "structure": {"cell": {"a": 3.639, "c": 7.224}, "sites": [["Ti", "1a", 0, 0, 0], ["Ni", "1c", 0.5, 0.5, 0], ["Ni", "1d", 0.5, 0.5, 0.5], ["Ni", "4i", 0, 0.5, 0.2396], ["Sn", "1b", 0, 0, 0.5]], "relaxed_in": "r²SCAN", "starting_structure": "a guess, made by putting other elements into a structure that a learned potential had relaxed, and scaling its cell"}, "values": {"sites": {"Ti": {"Vzz_1e21_V_per_m2": 0.79, "asymmetry": 0.0, "Vzz_axis": "along c", "isotope": "49Ti", "quadrupole_coupling_size_MHz": 4.75, "highest_NQR_line_MHz": 1.02}, "Ni1": {"Vzz_1e21_V_per_m2": -4.42, "asymmetry": 0.0, "isotope": "61Ni", "quadrupole_coupling_size_MHz": 17.3, "highest_NQR_line_MHz": 8.66}, "Ni2": {"Vzz_1e21_V_per_m2": -3.42, "asymmetry": 0.0, "isotope": "61Ni", "quadrupole_coupling_size_MHz": 13.4, "highest_NQR_line_MHz": 6.71}, "Ni3": {"Vzz_1e21_V_per_m2": -4.18, "asymmetry": 0.2, "isotope": "61Ni", "quadrupole_coupling_size_MHz": 16.4, "highest_NQR_line_MHz": 8.24}, "Sn": {"Vzz_1e21_V_per_m2": 1.81, "asymmetry": 0.0}}}, "ground_state": {"method": "r²SCAN", "program": "our DFT code", "energy_above_hull_meV_per_atom": 4, "magnetic_order": "none"}, "notes_on_the_results": {"notes": ["The gradient at Ni1, Ni2 and Ni3 is less sure than the known error says. In our repeats of gradients over 0.3 × 10²¹ V/m² that passed our other checks, our DFT code's and VASP's sizes differed by over a quarter at 17 of 48 sites of Ni and 12 of 44 of Ir, against 4% of all others.", "At Ni1, Ni2, Ni3 and Sn, a coarser mesh of k-points may change the gradient by up to a quarter, or by 0.04 × 10²¹ V/m² where it is small."]}, "run_times": {"this_property": ["Our DFT code, r²SCAN single point with electric field gradients (8 atoms, 3,872 k-points): 33 s on 16 vCPUs (Intel Xeon).", "Our DFT code, r²SCAN single point with electric field gradients (8 atoms, 1,960 k-points): 75 s on 4 vCPUs (Intel Xeon).", "Together these used 14 vCPU-minutes."]}}